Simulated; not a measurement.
{"formula": "Sr2RhIrSn4", "space_group": "Amm2", "property": "optical response and colour of a metal", "method": {"name": "r²SCAN", "program": "dft", "known_error": "In our tests on 21 metals, its reflectance near 633 nm missed the measured one by 4 percentage points in the median, but by 19 to 28 in copper, TiN and AuAl₂, and in an earlier test by 38 in VN."}, "notes": ["The spectrum is that of independent particles, without local fields or spin–orbit coupling. The free electrons' damping isn't calculated, but taken as 0.1 eV. The transitions between bands are smeared by 0.1 eV, and their lifetimes, which would smooth peaks and dips, are left out.", "A reflectance is a flat surface's at normal incidence, and the colour is that of its mirror reflection in daylight. They and ε are means over polarisations. The film is free-standing and has that mean ε, and the sunlight is AM1.5G. The sphere is far smaller than the wavelength, and a value for a range is a mean over photon energy.", "The lowest plasmon is taken as the first energy at which ε₁ rises through zero with an ε₂ under 2, or under 5 if that zero is sharp. The strongest peak of energy loss can lie far higher. Over 8 eV ε₁ often grazes zero, so the plasmon can be many eV wide, and another zero could have counted. Its energy hasn't been tested against measurement."], "values": {"unscreened_plasma_energy_of_free_electrons_eV": 4.11, "least_unscreened_plasma_energy_over_polarisations_eV": 3.37, "polarisation_of_plasmon_and_onset": "along b", "lowest_plasmon_eV": 13.05, "interband_onset_eV": null, "reflectance_percent": {"450 nm": 41, "550 nm": 41, "633 nm": 44, "650 nm": 45}, "permittivity_at_633_nm": {"ε1": 0.33, "ε2": 12}, "interband_ε2": {"0.5 eV": 37, "0.75 eV": 24, "1 eV": 25, "1.25 eV": 19, "1.5 eV": 14, "2 eV": 11, "3 eV": 12, "5 eV": 6.9}, "colour_CIELAB": {"L*": 70, "a*": 3, "b*": 1, "C*": 3}, "sunlight_absorbed_by_an_opaque_piece_percent": 47, "daylight_through_a_10_nm_film_percent": 38, "width_of_hyperbolic_range_eV": 0.0, "absorption_of_a_small_sphere_in_water_um2_per_um3": {"400 to 700 nm": 19, "700 to 1350 nm": 8.4}, "mean_interband_ε2_from_800_to_2500_nm": 23}, "structure": {"cell": {"a": 7.652, "b": 4.371, "c": 11.683}, "sites": [["Sr", "2a", 0, 0, 0], ["Sr", "2b", 0.5, 0, 0.1178], ["Rh", "2a", 0, 0, 0.2736], ["Ir", "2b", 0.5, 0, 0.8438], ["Sn", "4c", 0.1991, 0, 0.7146], ["Sn", "4c", 0.2998, 0, 0.4006]], "relaxed_in": "r²SCAN", "starting_structure": "a calculated one from the Open Quantum Materials Database"}, "ground_state": {"method": "r²SCAN", "program": "dft", "energy_above_hull_meV_per_atom": 2, "magnetic_order": "none"}, "notes_on_the_results": {"notes": ["The free electrons' plasma energy is 4.11 eV (4.1 along a, 4.7 along b and 3.4 along c). The plasmon is given for light polarised along b, where the crystal conducts best. That polarisation's ε₁ first rises through zero at 1.97 eV, but with an ε₂ of 11 that is too damped to count as a plasmon. The lowest zero that is sharp, or has little loss, is the plasmon at 13.05 eV.", "For light polarised along b, the ε₂ of the transitions between bands is already over 1 at 0.3 eV, the lowest energy that is looked at, so no onset is given. A clear window, in which it stays under 1 just above the plasmon, is looked for only where the plasmon lies under 5 eV.", "At 633 nm, by axis, ε is 1.5 + 10i along a, −0.16 + 11i along b and −0.33 + 14i along c. Depending on the polarisation, it reflects 40% along a, 44% along b and 48% along c, a contrast of 8 points.", "The absorption of a small sphere of it in water has no strong, clear peak between 0.5 and 5 eV, but rises to 66 μm² per μm³ by 5 eV. The sphere's plasmon needs ε₁ near −3.5 and a small ε₂.", "From 3.30 eV to 5.94 eV, ε₁ is negative for one polarisation and positive for another, and that is the widest of several such stretches. But to count as hyperbolic it has to be larger in size than ε₂ in both, and no such range is 0.05 eV wide. Within that stretch it comes nearest at 4.56 eV, where ε is −3.0 + 9.3i along a, −0.24 + 8.8i along b and 1.9 + 6.7i along c."]}, "run_times": {"this_property": ["r²SCAN single point with independent-particle optics (8 atoms, 320 k-points, 80-point k-mesh for the optics, 132 bands, k·p interpolation between the k-points): 1.7 min on 4 vCPUs (AMD EPYC)."]}}